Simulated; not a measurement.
{"formula": "Rh2Zr2O7", "space_group": "Fd-3m", "property": "spin–orbit splittings at the band edges", "method": {"name": "r²SCAN with spin–orbit coupling", "program": "dft", "known_error": "In our tests on 11 semiconductors with no atom heavier than tellurium, r²SCAN's split-off energies were typically 5% under the measured ones (in Carrier and Wei, arXiv:cond-mat/0403409), while its gaps are usually too narrow, and its spin splittings have had only one test against measurement (Sakano et al., arXiv:1205.3005)."}, "notes": ["The bands, and so the gap, were made self-consistent with spin–orbit coupling, with no atom moved.", "The crystal has an inversion, which with time reversal keeps every level twofold, so no band's spins are split.", "Coordinates of k are in the reciprocal axes of the conventional cell.", "The remaining notes are on the crystal's structure and ground state.", "In our tests on compounds of Rh, Ir, Pd, Pt or Au with oxygen or a halogen, the gap in r²SCAN was typically 30 to 50% narrower than HSE06's, which may itself be too wide."], "values": {"r²SCAN_gap_without_the_coupling_eV": 1.41, "r²SCAN_gap_with_the_coupling_eV": 1.37, "valence_top_at": "near k = (0.92, 0, 0)", "conduction_bottom_at": "Γ", "valence_spin_splitting_meV": 0, "valence_spin_splitting_coefficient_α_eV_Å": 0, "conduction_spin_splitting_meV": 0, "conduction_spin_splitting_coefficient_α_eV_Å": 0}, "structure": {"origin_choice": 2, "cell": {"a": 9.869}, "sites": [["Rh", "16c", 0, 0, 0], ["Zr", "16d", 0.5, 0.5, 0.5], ["O", "8b", 0.375, 0.375, 0.375], ["O", "48f", 0.3573, 0.125, 0.125]], "relaxed_in": "r²SCAN", "starting_structure": "a calculated one from the Alexandria database"}, "ground_state": {"method": "r²SCAN", "program": "dft", "energy_above_hull_meV_per_atom": 79, "magnetic_order": "none"}, "notes_on_the_results": {"notes": ["Without the coupling, neither edge is a threefold level that lies clear of the other bands, so no split-off energy is given."]}, "run_times": {"this_property": ["r²SCAN+SOC single point with band energies (22 atoms, 4×4×4 k-mesh, with a search for the band edges over many further k-points): 10 s on 16 vCPUs (AMD EPYC)."]}}